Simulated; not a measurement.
{"film": "amorphous In–Ga–Zn oxide (In:Ga:Zn = 2:2:1)", "defect": "one added H", "method": "Plane-wave PAW DFT in VASP 6.6.1, with the potentials In_d, Ga_d_GW, Zn, O and H, at 450 eV, in a periodic amorphous cell of about 72 metal atoms, made self-consistent at the one k-point (¼, ¼, ¼). Each run begins with a rough one in PBEsol, which in a charged cell gives a BRMIX warning, as it starts from neutral atoms. Every run is a single point at a structure that r²SCAN relaxed in our DFT code, in a cell that a learned potential had quenched. A defect's structure is a minimum from a search about one site. It needn't be the lowest there, nor its charge the stable one. The cell has one defect for about 100 O, and a uniform background cancels any charge. Its O are matched to the perfect film's by the least movement, which also names any vacant site, and a distance from the defect is from the nearest of that site and its H. r²SCAN and LAK are meta-GGAs, and HSE06 is a screened hybrid. A shift is a core electron's binding energy, as XPS sees it, less its element's mean in the perfect cell. An initial-state shift has no hole, and is that of the depth of r²SCAN's 1s level, for the metals too. A shift with the hole comes from the cost in total energy of taking an electron from one atom's O 1s, In 3d, Ga 2p or Zn 2p shell and out of the cell, while the valence electrons relax, without spin, and the atoms and the other core electrons are held. That cost less the 1s level's depth is set against its mean over eight O, or two atoms of that metal, drawn at random from the perfect cell, and the difference is added to the initial-state shift. A defect's cell is aligned with the perfect one on the levels of the half of the atoms that lie furthest from the defect. The atoms described are any hydroxyl's O, the nearest metal to any H on metal and, where electrons are trapped, the nearby metal or pair of metals whose spheres gain most s electrons in r²SCAN. Beside an H, those must also match the metals that hold the electrons in our DFT code. If that leaves no O or no metal, the most changed one is added, which is that within 4 Å whose 1s level the defect moves most, up or down. In, Ga and Zn count as bonded to O within 2.65, 2.35 and 2.5 Å, and to H within 2.45, 2.2 and 2.25, and H to O within 1.3.", "film's_making": "The film is modelled by 8 cubic, periodic and stoichiometric cells of 168 atoms, with no surface and no hydrogen of their own. A learned potential cooled each from a melt, at 10 K/ps from 1,900 to 700 K, at no pressure. r²SCAN relaxed the cells to zero pressure, though a cube keeps a shear stress of about 1 GPa, and aged them: it put a vacancy (neutral, and +2) or a proton at each O, or a hydride beside each metal atom, relaxed, undid that and relaxed again, and kept any form that was over 0.04 eV lower with no O–O or metal–metal bond. A wider search can still find lower ones. A sputtered or ALD film isn't made so, and its structure may differ.", "known_errors": "An initial-state shift can have the wrong sign beside a defect: in our first 450 or so defects, r²SCAN's hole added 0.4 to 1.0 eV at a hydroxyl, and took 0.3 to 1.0 eV from a metal with trapped electrons, 0.2 ± 0.1 from a hydride's metal and 0.1 ± 0.2 from an O beside a vacancy. Beside a charged defect that was alone, with no free carriers, the shifts would be roughly 0.2 eV higher for each positive charge and lower for each negative one, which can be 100% of them, and that isn't added. The few drawn atoms leave the zero of the shifts with a hole unsure by about 0.04 eV, or 8% of a shift of 0.5 eV. In five defects' cells, a cutoff of 600 eV or four k-points moved r²SCAN's shifts by at most 0.01 eV, or 2% of their mean size. Between gases, such shifts were within about 5% of those of PySCF with all electrons, though each metal had only two or three gases. No larger cell was tried, and no second code has repeated a film.", "lab_check": "Against hydroxyls' measured O 1s shifts in eight crystalline hydroxides and oxyhydroxides, r²SCAN's were 14% (0.16 eV) off on average, mostly too small, which passes our bar of 25%. LAK's and HSE06's were 12% off. In amorphous InGaZnO₄, ZnGa₂O₄ and ZnAl₂O₄, seven separations of O 1s from a metal's line, less the same in that metal's own oxide, were 92% (0.23 eV) off in r²SCAN, which misses that bar, though the sources themselves scatter by 0.1 to 0.3 eV. The shifts of metal–metal bonds in GaSe and InSe had the right sign and were 33% too small, but are too few for a test. No shift at a vacancy or a hydride was checked.", "series": "XPS shifts: added H atoms in amorphous In–Ga–Zn oxide (In:Ga:Zn = 2:2:1)", "cell": {"name": "cell 8, site 84", "atoms_with_no_defect": "In28 Ga28 Zn14 O98", "side_Å": 12.98, "film's_density_g/cm³": 5.88}, "charge": "+1", "hydrogen_is": "a hydroxyl", "atoms_within_4_Å_of_the_defect_or_described_below,_by_their_numbers_in_this_cell,_xyz_in_Å": "H 168: 0.00 0.00 0.00; O 89: 0.22 0.92 -0.23; O 133: -1.00 -1.51 0.91; Zn 67: -0.18 1.72 1.65; O 84: -1.81 -0.52 -1.53; Zn 60: -1.33 1.49 -1.65; In 13: -0.69 -2.39 -0.97; In 26: 2.11 1.12 -1.24; In 16: -2.70 -0.26 0.54; O 79: 0.80 0.38 2.68; O 135: 2.91 -0.03 0.41; Ga 42: 2.10 -0.69 1.99; O 91: -2.09 1.56 1.57; O 106: 0.50 -1.85 -2.53; O 147: 0.65 1.18 -3.14; O 154: 1.64 -2.47 1.99; O 149: -3.32 1.48 -0.77; O 70: -1.21 3.47 -0.82; O 127: 1.64 3.27 -1.02; Ga 38: 0.18 -0.51 -3.76; In 4: -0.45 -3.16 2.14; O 96: 0.43 3.51 1.77", "atoms": [{"line": "O 1s of atom 89", "is": "a hydroxyl's O", "neighbours_(and_how_many_O_each_metal_has)": "Zn at 2.09 Å (4 O), In at 2.16 Å (6 O), Zn at 2.18 Å (6 O); H at 0.977 Å", "from_the_defect_Å": 0.98, "in_the_perfect_film": "Zn at 1.94 Å (4 O), Zn at 1.97 Å (5 O), In at 2.04 Å (6 O)", "moved_from_there_Å": 0.15, "initial-state_shift_in_r²SCAN_eV": 1.03, "of_which_the_change_from_the_perfect_film_eV": 1.75, "shift_with_the_hole_eV": {"r²SCAN": 1.58, "LAK": 1.69, "HSE06": 1.58}}, {"line": "Zn 2p of atom 67", "is": "the most changed metal within 4 Å", "neighbours": "O at 1.89, 1.92, 1.95 and 2.09 Å; nearest metal Ga at 2.91 Å", "from_the_defect_Å": 2.39, "in_the_perfect_film": "O at 1.93, 1.94, 1.96 and 1.96 Å; nearest metal Ga at 2.86 Å", "moved_from_there_Å": 0.26, "initial-state_shift_in_r²SCAN_eV": 0.11, "of_which_the_change_from_the_perfect_film_eV": 0.48, "shift_with_the_hole_eV": {"r²SCAN": 0.13, "LAK": 0.09, "HSE06": 0.11}}], "other_atoms_within_4_Å": {"columns": "the atom (and its neighbours), its distance from the defect in Å, its initial-state shift in r²SCAN, and the change in that from the perfect film, in eV", "rows": ["O 133 (In3) 2.03 -0.22 -0.01", "O 84 (In3Zn) 2.42 -0.48 0.16", "Zn 60 (6 O, was 5 O) 2.59 0.25 0.23", "In 13 (5 O) 2.67 -0.36 0.05", "In 26 (6 O) 2.70 0.52 0.41", "In 16 (6 O) 2.76 0.11 0.07", "O 79 (Ga2Zn) 2.82 0.69 0.12", "O 135 (InGa2) 2.94 0.46 0.12", "Ga 42 (4 O) 2.97 0.25 0.02", "O 91 (In2Zn2) 3.04 -0.08 0.10", "O 106 (In2Ga) 3.17 -0.21 0.07", "O 147 (InGa2Zn, was In2Ga2) 3.42 0.41 0.01", "O 154 (InGa2) 3.57 0.58 -0.12", "O 149 (InGaZn2) 3.71 -0.04 0.07", "O 70 (InGaZn2) 3.77 -0.04 0.20", "O 127 (InGa2) 3.80 -0.08 0.34", "Ga 38 (4 O) 3.80 0.14 -0.07", "In 4 (6 O, was 5 O) 3.84 0.03 -0.24", "O 96 (Ga2Zn) 3.95 -0.20 0.19"]}, "initial-state_shifts_in_r²SCAN_of_the_cell's_97_O_other_than_a_hydroxyl's": {"mean_change_from_the_perfect_film_of_the_12_within_4_Å_eV": 0.11, "greatest_eV": {"here": 0.87, "at_the_same_sites_in_the_perfect_film": 0.91}, "number_over_+0.8_eV": {"here": 1, "at_the_same_sites_in_the_perfect_film": 1}}, "rough_addition_to_the_shifts_beside_the_defect_if_it_were_alone,_with_no_background_or_free_carriers,_as_a_point_charge_in_the_film's_calculated_static_permittivity_eV": 0.21, "mean_seconds_for_one_hole_on_16_vCPUs,_with_the_last_two_starting_from_r²SCAN's_orbitals": {"the start in PBEsol": 212, "r²SCAN": 386, "LAK": 481, "HSE06": 2668}, "run_times": ["r²SCAN ground state, with core levels and field gradients, in VASP, 2 runs (168 to 169 atoms): 729 to 912 s each on 16 vCPUs (AMD EPYC, Intel Xeon).", "single points with a core hole in r²SCAN, then LAK, then HSE06, in VASP, 2 runs (169 atoms): 3,436 to 4,062 s each on 16 vCPUs (AMD EPYC, Intel Xeon).", "LAK ground state, with core levels and field gradients, in VASP (169 atoms): 891 s on 16 vCPUs (AMD EPYC).", "HSE06 ground state, with core levels and field gradients, in VASP (169 atoms): 4,612 s on 16 vCPUs (AMD EPYC)."]}